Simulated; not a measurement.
{"formula": "Hf2NbB2", "space_group": "P4/mbm", "property": "electric field gradients and quadrupole couplings", "method": {"name": "r²SCAN", "program": "dft", "known_error": "In our tests on 74 crystals, 83 quadrupole couplings of various elements lay typically 10% from the measured ones, and within 25% four times in five, though small ones can be far off."}, "notes": ["The gradients are for atoms at rest. Vzz is the tensor's principal value of largest size. A coupling is the size of eQVzz/h, for the isotope's tabulated quadrupole moment Q (Stone, IAEA, INDC(NDS)-0833, 2021).", "Spin–orbit coupling is left out, which can move the gradients at and beside Hf. In our tests it moved some heavy elements' by next to nothing, and Bi's in Bi₂Se₃ by over half."], "caution": "Some of these results are doubtful; see the notes after them.", "values": {"sites": {"Hf": {"Vzz_1e21_V_per_m2": 9.51, "asymmetry": 0.66, "isotope": "177Hf", "quadrupole_coupling_size_MHz": 775, "highest_NQR_line_MHz": 158}, "Nb": {"Vzz_1e21_V_per_m2": 7.97, "asymmetry": 0.0, "isotope": "93Nb", "quadrupole_coupling_size_MHz": 61.7, "highest_NQR_line_MHz": 10.3}, "B": {"Vzz_1e21_V_per_m2": 0.36, "asymmetry": 0.28, "Vzz_axis": "along c", "isotope": "11B", "quadrupole_coupling_size_MHz": 0.349, "highest_NQR_line_MHz": 0.177}}}, "structure": {"cell": {"a": 6.389, "c": 3.405}, "sites": [["Hf", "4g", 0.1826, 0.6826, 0], ["Nb", "2b", 0, 0, 0.5], ["B", "4h", 0.3984, 0.8984, 0.5]], "relaxed_in": "r²SCAN", "starting_structure": "a calculated one from the Alexandria database"}, "ground_state": {"method": "r²SCAN", "program": "dft", "energy_above_hull_meV_per_atom": 97, "magnetic_order": "none"}, "notes_on_the_results": {"notes": ["By Löwdin's projections, B's p orbital along the axis of Vzz holds 0.87 electrons, and the two across it 0.91 each on average. These counts move charge from anions to cations, so they compare only between sites with like neighbours, and to about 0.03 electron. In our tests an imbalance of under 0.2 electron followed the gradient poorly.", "At Hf and Nb, a coarser mesh of k-points may change the gradient by up to a quarter, or by 0.04 × 10²¹ V/m² where it is small."]}, "run_times": {"this_property": ["r²SCAN single point with electric field gradients (10 atoms, 2,754 k-points): 18 s on 16 vCPUs (Intel Xeon).", "r²SCAN single point with electric field gradients (10 atoms, 1,274 k-points): 43 s on 4 vCPUs (Intel Xeon).", "r²SCAN single point (10 atoms, 648 k-points): 38 s on 4 vCPUs (Intel Xeon).", "Together these used 10 vCPU-minutes."]}}